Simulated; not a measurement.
{"formula": "Ti4Ni2O", "space_group": "Fd-3m", "property": "the elastic constants, and the bulk, shear and Young's moduli", "method": {"name": "small strains, starting from the crystal as relaxed in optB88-vdW", "program": "VASP 6.6.1", "run_in": "optB88-vdW", "as_run": ["VASP strained the relaxed crystal, in optB88-vdW."], "in_general": "The cell is strained slightly along each independent direction, its atoms are relaxed, and the elastic constants are read from the stresses, in the ground state's own method and magnetic order. The moduli are Hill's means for a dense polycrystal at 0 K. They say how a perfect crystal gives at first, and nothing of when it yields or breaks. Our DFT code, VASP or ABINIT gives the forces and stresses, and our own scripts fit the constants to them. Outside our DFT code they also relax the atoms, and they correct VASP's stress for its cutoff."}, "notes": ["VASP strained the relaxed crystal, in optB88-vdW."], "caution": "Some of these results are doubtful; see the notes after them.", "structure": {"origin_choice": 2, "cell": {"a": 11.292}, "sites": [["Ti", "16c", 0, 0, 0], ["Ti", "48f", 0.4426, 0.125, 0.125], ["Ni", "32e", 0.2124, 0.2124, 0.2124], ["O", "16d", 0.5, 0.5, 0.5]], "relaxed_in": "optB88-vdW", "starting_structure": "a measured one from the Crystallography Open Database"}, "values": {"bulk_modulus_in_GPa": null, "shear_modulus_in_GPa": null, "Young's_modulus_in_GPa": null}, "notes_on_the_results": {"notes": ["Stiffness: no reliable result. A strained cell lies 0.6 meV per atom lower than it would if its stress were linear in the strain, so the stresses give no reliable elastic constants. That can happen where a strain lets an open shell's orbitals or spins settle into another state, or where the crystal is near an instability.", "A linear fit to the stresses all the same gives, in GPa, C₁₁ = 264, C₁₂ = 129, C₄₄ = 62.4 (atoms relaxed under strains of about 2%). Hill's mean of those gives a bulk modulus of 174 GPa and a shear modulus of 64.5 GPa. These numbers may be far off, and don't count as results."]}, "run_times": {"this_calculation": ["The learned potential PET-OMat, finite-difference Hessian to precondition DFT's relaxation, 3 runs (28 atoms): 9 to 12 s each on 4 vCPUs (AMD EPYC), summing to 32 s.", "VASP, optB88-vdW relaxation in a fixed cell for the elastic constants, 3 runs (28 atoms, 8×8×8 k-mesh, spin-polarised): from 35 min (3 steps) to 5.2 h (4 steps) on 32 vCPUs, summing to 10 h.", "Together these used 333 vCPU-hours."]}}